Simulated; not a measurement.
{"title": "On GaF₃(01-12) with one added GaF₃ unit, SiCl₂(CH₃)₂ hands one Cl to one Ga atom, and leaves with one of the surface's halogen atoms", "sort": "barrier of a ligand exchange", "process": "A model of a step in thermal atomic layer etching. Materials and reagents are varied systematically, so this pair needn't be a known or workable etch.", "equation": "F* + SiCl₂(CH₃)₂ → Cl* + SiFCl(CH₃)₂", "notation": "A star marks what is bound to the surface. Each gas is the one written molecule, though some would condense or form dimers, as those of Al and Ga do strongly.", "surface": "GaF₃(01-12) with one added GaF₃ unit. The reacting atom is the added Ga. It starts with 6 F as neighbours, of which 1 F is terminal. Only paths that hand the ligand to that atom were searched.", "series": [{"series": "On fluorides and fluorinated surfaces, SiCl₂(CH₃)₂ hands one Cl to a metal atom, and leaves with one of the surface's halogen atoms", "what_changes": "the surface", "here": "GaF₃(01-12) with one added GaF₃ unit"}, {"series": "On surfaces of GaF₃, SiCl₂(CH₃)₂ hands one Cl to a metal atom, and leaves with one of the surface's halogen atoms", "what_changes": "the face or the site", "here": "GaF₃(01-12) with one added GaF₃ unit"}, {"series": "On GaF₃(01-12) with one added GaF₃ unit, a reagent hands one Cl to one Ga atom, and leaves with one of the surface's halogen atoms", "what_changes": "the reagent", "here": "SiCl₂(CH₃)₂"}, {"series": "On GaF₃(01-12) with one added GaF₃ unit, a compound of Si hands one Cl to one Ga atom, and leaves with one of the surface's halogen atoms", "what_changes": "the ligands that stay", "here": "SiCl₂(CH₃)₂"}], "method": {"slab": "The slab was cut from the crystal, at r²SCAN+rVV10's lattice, as a stoichiometric and nonpolar one whose ending the learned potential PET-MAD chose. Both its sides were relaxed in r²SCAN+rVV10 before its lowest atoms were held. One formula unit was then put on top, in the lowest place that the potential found, as a model of a rough surface. For this record DFT relaxed all but the 56 held atoms of the slab's 196 (Ga₄₉F₁₄₇), in a periodic cell of 14.21 by 14.21 Å at 86° (2.01 nm²) that is 30 Å high.", "dft": "Plane-wave PAW DFT, with a cutoff of 570 eV (around which the plane waves fade out), the Γ point alone, Gaussian smearing of 0.02 eV and a dipole correction. Each gas is one molecule in a box, at the same cutoff. Structures were converged on r²SCAN+rVV10's own forces, to 0.03 eV/Å unless a doubt says otherwise, by our optimiser, in which a learned potential only chooses the next point. Each energy is then a single point with a search for lower electronic states, magnetic ones included. The values in HSE06-D3(BJ), rev-vdW-DF2, RPBE and ωB97M-V are such single points on r²SCAN+rVV10's structures, and not those methods' own minima or saddles. RPBE has no dispersion term, so can put a state that dispersion binds, as it does a large adsorbed molecule, far too high.", "search": "Paths were searched with the potential PET-MAD (PET-MAD-S 1.6, learned from r²SCAN without spin), with D3(BJ) added. From 30 choices of reacting atoms it relaxed 224 poses with the bonds half made, tried to climb from 38 of them to saddles, and drove the bonds from 20 other starts, and found 20 paths, repeats included. The choices were of these sorts: Si goes to a terminal F of the same Ga atom; Si goes to a bridging F of the same Ga atom; Si goes to a bridging F that isn't bonded to that Ga atom; Si goes to a terminal F that isn't bonded to that Ga atom. 6 of the lowest paths were then tried in DFT. The record gives one that runs downhill from the gas if there is one, and otherwise the lowest, preferring those without side reactions. Each saddle has a negative curvature in DFT, and was followed down on both sides. A lower path, or another reaction altogether, may exist. Any barrier between the gas and the path's start wasn't searched for in DFT. Where a path's products lie above its saddle, it was ranked mostly by their energy in the potential. The potential also searched for deeper bound states, from about 30 starts in which the ligand had already passed.", "zero_point_terms": "They are harmonic, from the vibrations of 17 atoms at and around the reacting bonds, with all the others held. None is given for a value whose free molecule isn't wholly among those atoms.", "warnings": "The optimiser's points go through the program's interface for dynamics, which can warn of a trajectory's energy whenever the search jumps to an unrelated structure. A real change of electronic state at a given structure shows against its single point, and is then listed as a doubt."}, "known_errors": ["This sort missed our check against the temperatures at which chlorosilanes begin to exchange Cl for F on fluoride powders, which tests only an order. Over 14 cases, the path's highest point over the free reagent in r²SCAN+rVV10 put 16 of 22 like pairs (73%) in the measured order, where the mark was 75% and chance gives 50%. No other reagent or sort of surface was tested. Si(CH₃)₄, which doesn't react, lay above SiCl₄ on 5 of the 5 fluorides that have both values, where the mark was 5 of 6. No single step's measured barrier was found.", "A search with twice the effort and another seed led DFT to a highest saddle or a product over 0.1 eV lower in 8 of 28 repeated cases (by up to 1.19 eV), and to another sort of outcome in 3. On bare oxides alone, it found a lower one in 4 of 7. A finer k-mesh changed 14 cases' energies by 0.003 eV on average (0.4% of their mean size), and by at most 0.01.", "Molecules and crystals passed our check of the changes between like cases, against measured or tabulated enthalpies, which include the vibrations that these energies lack. r²SCAN+rVV10's mean errors, with their shares of the enthalpies' mean size, were 0.17 eV (5%) for 19 sublimations of halides, 0.10 eV (9%) for 13 gaseous dimers and adducts, 0.31 eV (33%) for 9 gas reactions that each exchange two to four F for Cl (half of it from InF₃ alone) and 0.33 eV (35%) for 4 reactions that form gaseous acetylacetonates. In the first two groups its values mostly lie above the enthalpies. On r²SCAN+rVV10's structures the four shares were 4, 8, 50 and 52% in HSE06-D3(BJ); 11, 10, 39 and 46% in rev-vdW-DF2; 43, 42, 41 and 53% in RPBE; 4, 5, 35 and 24% in ωB97M-V.", "Energies are electronic ones, extrapolated to no smearing, with no zero-point, thermal or entropy terms and no spin–orbit coupling. They hold for this slab and coverage, and the slab's size wasn't varied for this case."], "doubts": ["Some of these results are doubtful; see the notes after them."], "reacting_bonds": {"site_and_mechanism": "Si goes to a bridging F of the same Ga atom", "bonds_to_form": ["Cl199–Ga193", "Si197–F184"], "bonds_to_break": ["Si197–Cl199"], "bonds_free_to_break_or_stay": ["F184–Ga48", "F184–Ga193"]}, "outcome": "One saddle was found on the path. Off this path, a larger rise is the leaving molecule's desorption (with any later settling of the surface), after the exchange, from the most strongly bound state that a separate search found.", "values": [{"quantity": "barrier", "definition": "The energy of the saddle less that of the adsorbed complex. The path itself starts 0.79 eV above the latter, and no barrier between those two was calculated.", "eV": {"r²SCAN+rVV10": 1.26, "HSE06-D3(BJ)": 1.19, "rev-vdW-DF2": 1.12, "RPBE": 1.08, "ωB97M-V": 1.22}, "agreement": "The slab's 4 methods with dispersion span 0.14 eV, or 11% of r²SCAN+rVV10's value.", "zero_point_term_to_add_eV": {"r²SCAN+rVV10": -0.02}}, {"quantity": "saddle's energy from the gas", "definition": "The energy of the saddle less that of the reactants apart. It's negative where the saddle lies below the gas's level.", "eV": {"r²SCAN+rVV10": 0.17, "HSE06-D3(BJ)": 0.24, "rev-vdW-DF2": 0.27, "RPBE": 1.38, "ωB97M-V": 0.19}, "agreement": "The slab's 4 methods with dispersion agree on the sign, and span 0.10 eV, or 59% of r²SCAN+rVV10's value. RPBE, without dispersion, has the same sign as r²SCAN+rVV10."}, {"quantity": "reverse barrier", "definition": "The energy of the saddle less that of the path's end.", "eV": {"r²SCAN+rVV10": 0.54, "HSE06-D3(BJ)": 0.6, "rev-vdW-DF2": 0.5, "RPBE": 0.58, "ωB97M-V": 0.6}, "agreement": "The slab's 4 methods with dispersion span 0.10 eV, or 19% of r²SCAN+rVV10's value.", "zero_point_term_to_add_eV": {"r²SCAN+rVV10": -0.01}}, {"quantity": "largest rise", "definition": "Each method's own largest rise from one state to a later one, between the reactants and the products, among the path's states that it calculated. In r²SCAN+rVV10 it's from the adsorbed complex to the saddle.", "eV": {"r²SCAN+rVV10": 1.26, "HSE06-D3(BJ)": 1.19, "rev-vdW-DF2": 1.12, "RPBE": 1.38, "ωB97M-V": 1.22}, "agreement": "The slab's 4 methods with dispersion span 0.14 eV, or 11% of r²SCAN+rVV10's value.", "zero_point_term_to_add_eV": {"r²SCAN+rVV10": -0.02}}, {"quantity": "adsorption energy", "definition": "The energy of the adsorbed complex less that of the reactants apart. It's negative where the gas binds, before it reacts. Only places near the reacting sites were searched.", "eV": {"r²SCAN+rVV10": -1.09, "HSE06-D3(BJ)": -0.94, "rev-vdW-DF2": -0.85, "RPBE": 0.3, "ωB97M-V": -1.03}, "agreement": "The slab's 4 methods with dispersion agree on the sign, and span 0.24 eV, or 22% of r²SCAN+rVV10's value. RPBE, without dispersion, has the opposite sign to r²SCAN+rVV10."}, {"quantity": "reaction energy", "definition": "The energy of the products apart less that of the reactants apart. It's negative where the step releases energy. The surface after was relaxed from this path's end, and may not be in its lowest form.", "eV": {"r²SCAN+rVV10": -0.46, "HSE06-D3(BJ)": -0.51, "rev-vdW-DF2": -0.5, "RPBE": -0.4, "ωB97M-V": -0.47}, "agreement": "The slab's 4 methods with dispersion agree on the sign, and span 0.05 eV, or 11% of r²SCAN+rVV10's value. RPBE, without dispersion, has the same sign as r²SCAN+rVV10."}, {"quantity": "reaction energy before anything leaves", "definition": "The energy of the path's end less that of the reactants apart.", "eV": {"r²SCAN+rVV10": -0.37, "HSE06-D3(BJ)": -0.36, "rev-vdW-DF2": -0.24, "RPBE": 0.8, "ωB97M-V": -0.41}, "agreement": "The slab's 4 methods with dispersion agree on the sign, and span 0.17 eV, or 46% of r²SCAN+rVV10's value. RPBE, without dispersion, has the opposite sign to r²SCAN+rVV10."}, {"quantity": "desorption energy of what leaves", "definition": "The energy of the products apart less that of the path's end. It includes the surface's relaxation afterwards, and no barrier to it was searched for.", "eV": {"r²SCAN+rVV10": -0.09, "HSE06-D3(BJ)": -0.15, "rev-vdW-DF2": -0.27, "RPBE": -1.2, "ωB97M-V": -0.07}, "agreement": "The slab's 4 methods with dispersion agree on the sign, and span 0.20 eV. RPBE, without dispersion, has the same sign as r²SCAN+rVV10."}, {"quantity": "reaction energy once the surface has settled", "definition": "The same equation's energy, with the surface after in the lowest form that a separate search found for the ligand on that atom. It was relaxed by DFT, at a cutoff of 570 eV throughout, and no path to it was calculated. This record's doubts don't cover that form.", "eV": {"r²SCAN+rVV10": -0.78, "rev-vdW-DF2": -0.76, "RPBE": -0.74, "HSE06-D3(BJ)": -0.79, "ωB97M-V": -0.81}, "agreement": "The slab's 4 methods with dispersion agree on the sign, and span 0.05 eV, or 6% of r²SCAN+rVV10's value. RPBE, without dispersion, has the same sign as r²SCAN+rVV10."}, {"quantity": "energy of the deepest bound state that a separate search found", "definition": "From the reactants apart. The potential proposed it, and DFT relaxed it. The way into it wasn't calculated. In it the exchange is done, and the molecule that is to leave is still adsorbed. It has the bonds Ga17–F195 1.97, Ga193–Cl199 2.10, F195–Si197 1.69, Si197–Cl198 2.03, Si197–C200 1.83 and Si197–C204 1.83 Å.", "eV": {"r²SCAN+rVV10": -2.14, "HSE06-D3(BJ)": -2.01, "rev-vdW-DF2": -1.84, "RPBE": -0.9, "ωB97M-V": -2.13}, "agreement": "The slab's 4 methods with dispersion agree on the sign, and span 0.30 eV, or 14% of r²SCAN+rVV10's value. RPBE, without dispersion, has the same sign as r²SCAN+rVV10."}, {"quantity": "rise from that state", "definition": "The energy of the leaving gas and the surface that this state leaves (which is lower than the surface after the step), less that state's. It is the leaving molecule's desorption (with any later settling of the surface), after the exchange, from the most strongly bound state that a separate search found. It matters only if the molecule reaches that state. The other values count from the path's own states.", "eV": {"r²SCAN+rVV10": 1.36, "HSE06-D3(BJ)": 1.22, "rev-vdW-DF2": 1.08, "RPBE": 0.17, "ωB97M-V": 1.32}, "agreement": "The slab's 4 methods with dispersion span 0.28 eV, or 21% of r²SCAN+rVV10's value."}], "rate_constants": {"about": "log₁₀ of rates in s⁻¹ over one saddle at one site, by harmonic transition-state theory. Each takes its method's energies, and r²SCAN+rVV10's quantum vibrations of the atoms that the zero-point terms cover, with those under 50 cm⁻¹ raised to that. The spread is that of the methods with dispersion. It isn't the whole error, since tunnelling, other paths, anharmonic motion and the other atoms' entropy are left out. None is given where a barrier is too low for the theory, or from a molecule that the method binds by under 3kT. They haven't been checked against measurements, and aren't rates of growth or etching.", "tables": [{"of": "From the adsorbed complex over the saddle. The molecule can desorb instead, so this doesn't rank gases by how readily they react.", "rates": [{"celsius": 150, "log10_per_second": {"r²SCAN+rVV10": -2.2, "HSE06-D3(BJ)": -1.3, "rev-vdW-DF2": -0.5, "RPBE": null, "ωB97M-V": -1.7}, "spread_in_decades": 1.7}, {"celsius": 250, "log10_per_second": {"r²SCAN+rVV10": 0.7, "HSE06-D3(BJ)": 1.4, "rev-vdW-DF2": 2.0, "RPBE": null, "ωB97M-V": 1.1}, "spread_in_decades": 1.3}, {"celsius": 350, "log10_per_second": {"r²SCAN+rVV10": 2.6, "HSE06-D3(BJ)": 3.2, "rev-vdW-DF2": 3.7, "RPBE": null, "ωB97M-V": 2.9}, "spread_in_decades": 1.1}]}]}, "states": {"about": "All of these are r²SCAN+rVV10's, unless a key names another method. An atom's number is its place in the cell, and a bonded neighbour is any atom within about 1.3 times the sum of the covalent radii, which at a saddle can be a mere contact. Energies count from the surface before the step, with any arriving gas far away. An imaginary wavenumber is from DFT's curvature along a direction that the optimiser's model gave, so its size is a lower limit. A slab's gap and edges are those of the whole thin slab at its k-points, surface states and underside included, so they aren't the material's own. Where a molecule has no bound empty level, its LUMO is a state of its box. The dipole is the whole cell's, and is positive where its positive end is on top.", "in_order": [{"state": "the surface before the step", "is": "a minimum", "lengths_Å": {"F184–Ga48": 1.86, "F184–Ga193": 1.98}, "bonded_neighbours_Å": {"Ga48": "F184 1.86, F77 1.89, F176 1.90, F159 1.90, F167 1.91, F172 1.93", "F184": "Ga48 1.86, Ga193 1.98", "Ga193": "F195 1.72, F194 1.91, F196 1.93, F177 1.97, F184 1.98, F172 2.29"}, "bader_charges_e": {"Ga48": 2.24, "F184": -0.73, "Ga193": 2.18}, "gap_eV": {"r²SCAN+rVV10": 4.47, "HSE06-D3(BJ)": 6.02}, "band_edges_from_the_vacuum_eV": {"r²SCAN+rVV10": {"highest_filled": -10.18, "lowest_empty": -5.71}, "HSE06-D3(BJ)": {"highest_filled": -11.37, "lowest_empty": -5.35}}, "dipole_e_Å": 0.08}, {"state": "the arriving gas", "is": "a molecule of SiC₂H₆Cl₂", "lengths_Å": {"Si197–Cl199": 2.06}, "bonded_neighbours_Å": {"Si197": "C200 1.85, C204 1.85, Cl198 2.06, Cl199 2.06", "Cl199": "Si197 2.06"}, "bader_charges_e": {"Si197": 2.97, "Cl199": -0.79}, "homo_lumo_gap_eV": {"r²SCAN+rVV10": 7.34, "HSE06-D3(BJ)": 7.61}}, {"state": "the adsorbed complex", "is": "a minimum off the path, the lowest that was found with the gas whole, which may lie at another site", "energy_eV": -1.09, "lengths_Å": {"Si197–Cl199": 2.04, "Cl198–Ga42": 2.4, "Cl198–F179": 2.94}, "bonded_neighbours_Å": {"Ga42": "F165 1.87, F168 1.88, F164 1.88, F166 1.91, F167 1.91, Cl198 2.40", "F179": "Ga30 1.75", "Si197": "C200 1.83, C204 1.84, Cl199 2.04, Cl198 2.18", "Cl198": "Si197 2.18, Ga42 2.40", "Cl199": "Si197 2.04"}, "bader_charges_e": {"Ga42": 2.17, "F179": -0.73, "Si197": 2.93, "Cl198": -0.68, "Cl199": -0.77, "sum over the atoms from the gas": 0.19}, "gap_eV": {"r²SCAN+rVV10": 3.41, "HSE06-D3(BJ)": 4.41}, "dipole_e_Å": 0.74, "other_bonds_since_the_reactants": "Ga42–Cl198 formed"}, {"state": "the path's start", "is": "a minimum", "energy_eV": -0.3, "lengths_Å": {"Cl199–Ga193": 2.39, "Si197–F184": 3.09, "Si197–Cl199": 2.17, "F184–Ga48": 1.76, "F184–Ga193": 3.65}}, {"state": "the saddle", "is": "a saddle", "energy_eV": 0.17, "lengths_Å": {"Cl199–Ga193": 2.28, "Si197–F184": 1.93, "Si197–Cl199": 2.43, "F184–Ga48": 1.86, "F184–Ga193": 3.42}, "angles_deg": {"Si197–Cl199–Ga193": 114, "F184–Ga193–Cl199": 51, "Cl199–Si197–F184": 74, "Ga48–F184–Si197": 153, "Ga193–F184–Si197": 91}, "imaginary_wavenumber_per_cm": 75, "bonded_neighbours_Å": {"Ga48": "F184 1.86, F172 1.88, F77 1.88, F159 1.90, F176 1.90, F167 1.91", "F184": "Ga48 1.86, Si197 1.93", "Ga193": "F195 1.73, F194 1.93, F196 1.94, F177 1.98, Cl199 2.28", "Si197": "C204 1.84, C200 1.87, F184 1.93, Cl198 2.08, Cl199 2.43", "Cl199": "Ga193 2.28, Si197 2.43"}, "bader_charges_e": {"Ga48": 2.25, "F184": -0.83, "Ga193": 2.08, "Si197": 2.94, "Cl199": -0.6}, "gap_eV": {"r²SCAN+rVV10": 2.94, "HSE06-D3(BJ)": 3.94}, "dipole_e_Å": 0.41}, {"state": "the path's end", "is": "a minimum", "energy_eV": -0.37, "lengths_Å": {"Cl199–Ga193": 2.15, "Si197–F184": 1.7, "Si197–Cl199": 3.26, "F184–Ga48": 1.99, "F184–Ga193": 3.74}, "bonded_neighbours_Å": {"Ga48": "F172 1.84, F77 1.86, F167 1.89, F159 1.89, F176 1.90, F184 1.99", "F184": "Si197 1.70, Ga48 1.99", "Ga193": "F195 1.74, F177 1.98, F194 2.01, F196 2.02, Cl199 2.15", "Si197": "F184 1.70, C204 1.83, C200 1.84, Cl198 2.03", "Cl199": "Ga193 2.15"}, "bader_charges_e": {"Ga48": 2.25, "F184": -0.86, "Ga193": 2.03, "Si197": 3.04, "Cl199": -0.57}, "gap_eV": {"r²SCAN+rVV10": 2.96, "HSE06-D3(BJ)": 4.02}, "dipole_e_Å": 0.57, "other_bonds_since_the_reactants": "F172–Ga193 parted"}, {"state": "the surface after the step", "is": "a minimum", "lengths_Å": {"Cl199–Ga193": 2.41}, "bonded_neighbours_Å": {"Ga48": "F77 1.90, F176 1.91, F172 1.91, F159 1.92, F167 1.93, Cl199 2.26", "Ga193": "F195 1.72, F194 1.92, F196 1.92, F177 1.95, Cl199 2.41", "Cl199": "Ga48 2.26, Ga193 2.41"}, "bader_charges_e": {"Ga48": 2.14, "Ga193": 2.11, "Cl199": -0.53}, "gap_eV": {"r²SCAN+rVV10": 4.43, "HSE06-D3(BJ)": 5.57}, "band_edges_from_the_vacuum_eV": {"r²SCAN+rVV10": {"highest_filled": -10.04, "lowest_empty": -5.61}, "HSE06-D3(BJ)": {"highest_filled": -10.82, "lowest_empty": -5.24}}, "dipole_e_Å": 0.18, "other_bonds_since_the_reactants": "Ga48–Cl199 formed"}, {"state": "the leaving gas", "is": "a molecule of SiC₂H₆ClF", "lengths_Å": {"Si197–F184": 1.6}, "bonded_neighbours_Å": {"F184": "Si197 1.60", "Si197": "F184 1.60, C200 1.84, C204 1.84, Cl198 2.06"}, "bader_charges_e": {"F184": -0.87, "Si197": 3.08}, "homo_lumo_gap_eV": {"r²SCAN+rVV10": 7.41, "HSE06-D3(BJ)": 7.7}}]}, "structures": {"about": "Positions in Å of the reacting groups and the atoms that hold them, with the vacuum along +z. The minima and saddles are r²SCAN+rVV10's. The slab is periodic in its plane, so two bonded atoms may be printed a cell apart.", "the path's start": "Ga48 1.48 11.42 14.92; F77 -0.29 11.71 14.28; F159 1.85 10.79 13.14; F167 3.30 10.91 15.33; F172 0.89 9.63 15.23; F176 2.11 13.13 14.27; F177 -1.99 8.14 16.71; F184 1.22 12.16 16.49; Ga193 -0.50 9.10 17.49; F194 -1.20 10.59 16.56; F195 -1.22 9.03 19.06; F196 0.72 7.82 16.80; Si197 1.04 11.78 19.56; Cl198 0.97 11.08 21.47; Cl199 1.52 10.01 18.40; C200 2.53 12.84 19.32; H201 2.62 13.15 18.28; H202 2.43 13.74 19.94; H203 3.43 12.32 19.62; C204 -0.60 12.43 19.06; H205 -1.38 11.68 19.19; H206 -0.83 13.28 19.70; H207 -0.59 12.78 18.02", "the saddle": "Ga48 1.47 11.37 14.87; F77 -0.29 11.72 14.28; F159 1.87 10.77 13.11; F167 3.26 10.96 15.38; F172 0.86 9.63 15.20; F176 2.10 13.10 14.38; F177 -1.91 8.16 16.70; F184 1.03 12.09 16.52; Ga193 -0.40 9.15 17.51; F194 -1.23 10.62 16.56; F195 -1.16 8.96 19.05; F196 0.76 7.79 16.76; Si197 1.41 12.56 18.35; Cl198 2.67 12.32 19.99; Cl199 1.52 10.13 18.25; C200 2.22 14.07 17.58; H201 1.43 14.64 17.09; H202 2.69 14.72 18.32; H203 3.01 13.78 16.88; C204 -0.33 12.79 18.89; H205 -0.72 11.91 19.40; H206 -0.34 13.62 19.61; H207 -0.97 13.05 18.06", "the path's end": "Ga48 1.52 11.35 14.90; F77 -0.24 11.74 14.43; F159 1.88 10.79 13.13; F167 3.29 10.94 15.40; F172 0.93 9.64 15.27; F176 2.11 13.09 14.46; F177 -1.98 8.10 16.67; F184 1.25 12.16 16.70; Ga193 -0.53 9.01 17.66; F194 -1.23 10.57 16.61; F195 -1.55 8.81 19.05; F196 0.63 7.68 16.70; Si197 1.70 12.98 18.12; Cl198 3.49 12.23 18.67; Cl199 1.32 9.77 18.46; C200 1.98 14.71 17.57; H201 1.06 15.23 17.32; H202 2.45 15.27 18.38; H203 2.75 14.79 16.78; C204 0.30 12.86 19.29; H205 0.20 11.88 19.76; H206 0.43 13.62 20.06; H207 -0.63 13.09 18.76", "the deeper bound state": "Ga17 -5.42 14.85 14.81; Ga48 1.41 11.27 14.97; F77 -0.30 11.83 14.42; F159 1.84 10.86 13.16; F167 3.25 10.86 15.32; F172 0.57 9.54 14.93; F176 1.99 13.07 14.90; F177 -1.70 8.32 16.71; F184 1.09 10.98 16.78; Ga193 -0.17 9.50 17.19; F194 -1.40 10.80 16.54; F195 -4.83 14.45 16.65; F196 1.05 8.08 16.70; Si197 -4.99 14.59 18.32; Cl198 -3.70 13.17 19.00; Cl199 -0.22 9.53 19.28; C200 -4.43 16.29 18.73; H201 -5.04 17.04 18.21; H202 -4.54 16.46 19.80; H203 -3.39 16.42 18.45; C204 -6.74 14.18 18.69; H205 -7.42 14.89 18.21; H206 -6.97 13.18 18.35; H207 -6.90 14.23 19.77"}, "notes_on_the_results": {"doubts": ["The path's start lies 0.79 eV above the adsorbed complex. No path up to it was converged, so a higher saddle may lie there.", "What leaves is still bonded at the path's end (Ga48–F184), yet its leaving costs little or nothing. The surface's rearrangement afterwards probably hides that cost, so the desorption energy and the largest rise may be far too low.", "At the path's start Ga193 has already lost F184 and F172. That opening's saddle wasn't sought, and may be the higher one.", "In the adsorbed complex, from which the barrier counts, the gas is bonded to Ga42 and not to the reacting site. It binds there by 1.09 eV in r²SCAN+rVV10, so much of that value may be its release, and not the reaction's own barrier.", "This path leaves the surface 0.32 eV above its lowest form, so its reaction energy, and any rise to its products, overstate what the exchange has to cost."]}, "run_times": ["search for a molecule's low forms with the learned potential OrbMol-v2, 2 runs (11 atoms): 19 s each on 8 vCPUs (AMD EPYC).", "search for the step's paths with the learned potential PET-MAD and D3(BJ) (207 atoms): 10,535 s on 16 vCPUs (AMD EPYC).", "r²SCAN+rVV10 relaxation, with the learned potential PET-MAD choosing the steps, 13 runs (196 to 207 atoms): 83 to 890 s each on 16 vCPUs (AMD EPYC, Intel Xeon, Intel Xeon 6975P-C, Intel Xeon Platinum 8259CL).", "r²SCAN+rVV10 single point, with a search for lower electronic states, 16 runs (196 to 207 atoms): 149 to 796 s each on 16 vCPUs (AMD EPYC, AMD EPYC 9755, Intel Xeon, Intel Xeon 6975P-C, Intel Xeon Platinum 8375C).", "r²SCAN+rVV10 relaxation of a molecule in the DFT code, with the learned potential PET-MAD choosing the steps, 3 runs (11 atoms): 19 to 61 s each on 8 vCPUs (AMD EPYC, Intel Xeon).", "r²SCAN+rVV10 single point of a molecule in the DFT code, with a search for lower electronic states, 5 runs (11 atoms): 28 to 40 s each on 8 vCPUs (AMD EPYC).", "r²SCAN+rVV10 search for saddles and their ends in the DFT code, with the learned potential PET-MAD choosing the steps (207 atoms): 4,954 s on 16 vCPUs (AMD EPYC).", "rev-vdW-DF2 single point of a molecule in the DFT code, with a search for lower electronic states, 4 runs (11 atoms): 21 to 32 s each on 8 vCPUs (AMD EPYC).", "RPBE single point of a molecule in the DFT code, with a search for lower electronic states, 4 runs (11 atoms): 11 to 16 s each on 8 vCPUs (AMD EPYC).", "HSE06-D3(BJ) single point of a molecule in the DFT code, with a search for lower electronic states, 4 runs (11 atoms): 25 to 34 s each on 8 vCPUs (AMD EPYC).", "ωB97M-V single point of a molecule in the DFT code, with a search for lower electronic states, 2 runs (11 atoms): 68 to 112 s each on 8 vCPUs (AMD EPYC).", "rev-vdW-DF2 single point, with a search for lower electronic states, 5 runs (196 to 207 atoms): 99 to 211 s each on 16 vCPUs (AMD EPYC, Intel Xeon, Intel Xeon 6975P-C).", "RPBE single point, with a search for lower electronic states, 5 runs (196 to 207 atoms): 81 to 273 s each on 16 vCPUs (AMD EPYC, Intel Xeon, Intel Xeon 6975P-C).", "HSE06-D3(BJ) single point, with a search for lower electronic states, 4 runs (196 to 207 atoms): 22 to 28 s each on one H100.", "ωB97M-V single point, with a search for lower electronic states, 4 runs (196 to 207 atoms): 61 to 81 s each on one H100.", "rev-vdW-DF2 single points on 4 structures in the DFT code, with a search for lower electronic states (207 atoms): 857 s on 16 vCPUs (AMD EPYC 9755).", "RPBE single points on 4 structures in the DFT code, with a search for lower electronic states (207 atoms): 740 s on 16 vCPUs (AMD EPYC 9755).", "HSE06-D3(BJ) single points on 4 structures in the DFT code, with a search for lower electronic states (207 atoms): 113 s on one H100.", "ωB97M-V single points on 4 structures in the DFT code, with a search for lower electronic states (207 atoms): 283 s on one H100.", "r²SCAN+rVV10 force constants by finite differences in the DFT code, 5 runs (196 to 207 atoms): 1,133 to 3,702 s each on 16 vCPUs (AMD EPYC, AMD EPYC 9755).", "r²SCAN+rVV10 force constants by finite differences in the DFT code, 2 runs (11 atoms): 143 to 150 s each on 8 vCPUs (AMD EPYC).", "search for bound states with the learned potential PET-MAD and D3(BJ) (207 atoms): 344 s on 16 vCPUs (Intel Xeon).", "HSE06-D3(BJ) single point, with a search for lower electronic states (196 atoms): 747 s on 16 vCPUs (Intel Xeon).", "a run of the DFT code that needed more memory (196 atoms): 851 s on 16 vCPUs (AMD EPYC).", "ωB97M-V single point, with a search for lower electronic states (196 atoms): 1,040 s on 32 vCPUs (AMD EPYC).", "search for low forms with the learned potential PET-MAD and D3(BJ) (196 atoms): 3,040 s on 16 vCPUs (AMD EPYC).", "r²SCAN+rVV10 relaxation of a molecule in the DFT code, with the learned potential OrbMol-v2 choosing the steps, 2 runs (11 atoms): 19 to 20 s each on 16 vCPUs (AMD EPYC).", "a run of the DFT code that needed more memory, 2 runs (11 atoms): 52 to 53 s each on 8 vCPUs (AMD EPYC).", "ωB97M-V single point of a molecule in the DFT code, with a search for lower electronic states, 2 runs (11 atoms): 19 to 21 s each on one H200."]}